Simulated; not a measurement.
{"formula": "LaSe2", "space_group": "P2_1/c", "property": "infrared spectrum", "method": {"name": "r²SCAN+rVV10, from the harmonic vibrations at Γ and the Born charges, with the response to a field in r²SCAN", "program": "dft", "known_error": "In our tests of r²SCAN on 200 measured infrared and Raman lines of 41 crystals, half of the frequencies were within 1.6% and nine in ten within 7%, soft ones worst, but no intensity was compared with a measurement."}, "notes": ["By symmetry, the optical modes are 9Ag + 9Bg, seen in Raman spectra alone; and 8Au + 7Bu, seen in infrared spectra alone.", "Only a few kinds of bond are examined in naming a mode's motion, so it may also stretch others.", "The lines are at their harmonic, transverse frequencies. Stability away from Γ wasn't calculated. Intensities are areas, averaged over directions and for a mole of the formula as it's written. A relative one has the largest as 100, and is null where symmetry forbids the line. Brackets give the direction of the field that is absorbed. Only the main shares of the kinetic energy are given."], "caution": "The crystal's structure or ground state is in some doubt; see the notes after the results.", "structure": {"cell": {"a": 8.585, "b": 4.262, "c": 8.516, "beta": 90.16}, "sites": [["La", "4e", 0.2236, 0.2211, 0.3727], ["Se", "4e", 0.1344, 0.7418, 0.1253], ["Se", "4e", 0.4978, 0.6762, 0.384]], "relaxed_in": "r²SCAN+rVV10", "starting_structure": "a calculated one from the Materials Project"}, "values": {"infrared_active_lines": 15, "strongest_line_cm-1": 146, "its_intensity_km_per_mol": 234, "total_intensity_km_per_mol": 875, "highest_polar_longitudinal_frequency_cm-1": 204, "lines": [{"frequency_cm-1": 52, "symmetry": "Bu (⊥ b)", "relative_intensity": 27, "raman_active": false, "kinetic_energy": "Se 73%, La 27%", "motion": "shifts Se₂ groups"}, {"frequency_cm-1": 64, "symmetry": "Bg", "relative_intensity": null, "raman_active": true, "kinetic_energy": "La 81%, Se 19%"}, {"frequency_cm-1": 66, "symmetry": "Ag", "relative_intensity": null, "raman_active": true, "kinetic_energy": "La 81%, Se 19%"}, {"frequency_cm-1": 69, "symmetry": "Au (∥ b)", "relative_intensity": 13, "raman_active": false, "kinetic_energy": "La 59%, Se 41%"}, {"frequency_cm-1": 82, "symmetry": "Ag", "relative_intensity": null, "raman_active": true, "kinetic_energy": "La 91%"}, {"frequency_cm-1": 83, "symmetry": "Bu (⊥ b)", "relative_intensity": 4, "raman_active": false, "kinetic_energy": "Se 88%", "motion": "shifts Se₂ groups"}, {"frequency_cm-1": 86, "symmetry": "Bg", "relative_intensity": null, "raman_active": true, "kinetic_energy": "La 70%, Se 30%"}, {"frequency_cm-1": 87, "symmetry": "Au (∥ b)", "relative_intensity": 2, "raman_active": false, "kinetic_energy": "Se 87%", "motion": "shifts Se₂ groups"}, {"frequency_cm-1": 95, "symmetry": "Bu (⊥ b)", "relative_intensity": 19, "raman_active": false, "kinetic_energy": "La 69%, Se 31%", "motion": "stretches La–Se"}, {"frequency_cm-1": 105, "symmetry": "Au (∥ b)", "relative_intensity": 13, "raman_active": false, "kinetic_energy": "Se 98%", "motion": "shifts Se₂ groups"}, {"frequency_cm-1": 110, "symmetry": "Au (∥ b)", "relative_intensity": 32, "raman_active": false, "kinetic_energy": "Se 81%, La 19%", "motion": "stretches La–Se"}, {"frequency_cm-1": 112, "symmetry": "Bu (⊥ b)", "relative_intensity": 30, "raman_active": false, "kinetic_energy": "Se 79%, La 21%", "motion": "stretches La–Se"}, {"frequency_cm-1": 114, "symmetry": "Ag", "relative_intensity": null, "raman_active": true, "kinetic_energy": "Se 93%", "motion": "stretches La–Se"}, {"frequency_cm-1": 121, "symmetry": "Bg", "relative_intensity": null, "raman_active": true, "kinetic_energy": "Se 86%", "motion": "stretches La–Se"}, {"frequency_cm-1": 137, "symmetry": "Bg", "relative_intensity": null, "raman_active": true, "kinetic_energy": "Se 84%, La 16%"}, {"frequency_cm-1": 138, "symmetry": "Au (∥ b)", "relative_intensity": 0, "raman_active": false, "kinetic_energy": "La 54%, Se 46%"}, {"frequency_cm-1": 140, "symmetry": "Ag", "relative_intensity": null, "raman_active": true, "kinetic_energy": "La 74%, Se 26%"}, {"frequency_cm-1": 141, "symmetry": "Bg", "relative_intensity": null, "raman_active": true, "kinetic_energy": "La 52%, Se 48%"}, {"frequency_cm-1": 143, "symmetry": "Au (∥ b)", "relative_intensity": 11, "raman_active": false, "kinetic_energy": "Se 63%, La 37%"}, {"frequency_cm-1": 146, "symmetry": "Ag", "relative_intensity": null, "raman_active": true, "kinetic_energy": "Se 98%"}, {"frequency_cm-1": 146, "symmetry": "Bu (⊥ b)", "relative_intensity": 100, "raman_active": false, "kinetic_energy": "La 53%, Se 47%", "motion": "stretches La–Se"}, {"frequency_cm-1": 152, "symmetry": "Bu (⊥ b)", "relative_intensity": 70, "raman_active": false, "kinetic_energy": "Se 78%, La 22%", "motion": "stretches La–Se"}, {"frequency_cm-1": 154, "symmetry": "Au (∥ b)", "relative_intensity": 46, "raman_active": false, "kinetic_energy": "La 51%, Se 49%", "motion": "stretches La–Se"}, {"frequency_cm-1": 156, "symmetry": "Ag", "relative_intensity": null, "raman_active": true, "kinetic_energy": "Se 84%, La 16%", "motion": "stretches La–Se"}, {"frequency_cm-1": 158, "symmetry": "Bu (⊥ b)", "relative_intensity": 1, "raman_active": false, "kinetic_energy": "Se 98%"}, {"frequency_cm-1": 159, "symmetry": "Bg", "relative_intensity": null, "raman_active": true, "kinetic_energy": "Se 65%, La 35%", "motion": "stretches La–Se"}, {"frequency_cm-1": 162, "symmetry": "Ag", "relative_intensity": null, "raman_active": true, "kinetic_energy": "Se 72%, La 28%", "motion": "turns Se₂ groups"}, {"frequency_cm-1": 167, "symmetry": "Bg", "relative_intensity": null, "raman_active": true, "kinetic_energy": "Se 90%", "motion": "turns Se₂ groups"}, {"frequency_cm-1": 175, "symmetry": "Au (∥ b)", "relative_intensity": 6, "raman_active": false, "kinetic_energy": "Se 82%, La 18%", "motion": "stretches La–Se"}, {"frequency_cm-1": 176, "symmetry": "Ag", "relative_intensity": null, "raman_active": true, "kinetic_energy": "Se 99%", "motion": "turns Se₂ groups"}, {"frequency_cm-1": 179, "symmetry": "Bg", "relative_intensity": null, "raman_active": true, "kinetic_energy": "Se 86%", "motion": "stretches La–Se"}, {"frequency_cm-1": 202, "symmetry": "Ag", "relative_intensity": null, "raman_active": true, "kinetic_energy": "Se 99%", "motion": "stretches Se–Se"}, {"frequency_cm-1": 206, "symmetry": "Bg", "relative_intensity": null, "raman_active": true, "kinetic_energy": "Se 93%", "motion": "stretches Se–Se"}]}, "ground_state": {"method": "r²SCAN+rVV10", "program": "dft", "energy_above_hull_meV_per_atom": 0, "magnetic_order": "none"}, "notes_on_the_results": {"notes": ["The Born charges, as means over directions and each element's atoms, are 4.20 for La and −2.10 for Se. A line's dipole needn't follow from the mean Born charges, since their principal values run from −3.46 to 1.13 for Se.", "The remaining notes are on the crystal's structure and ground state.", "In r²SCAN+rVV10, a gap as narrow as this crystal's is often half the real one, or less."]}, "run_times": {"this_property": ["r²SCAN+rVV10 finite-difference Γ-point phonons with their ground state (12 atoms, 72 k-points): 2.5 min on 16 vCPUs (AMD EPYC).", "r²SCAN DFPT permittivity and Born charges with their ground state (12 atoms, 72 k-points, 270-point k-mesh for the density and further k-points of its own for the field's response): 2.6 min on 16 vCPUs (AMD EPYC).", "Together these used 82 vCPU-minutes."]}}